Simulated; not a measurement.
{"formula": "Sb2Se", "space_group": "P-3m1", "property": "electric field gradients and quadrupole couplings", "method": {"name": "r²SCAN+rVV10", "program": "dft", "known_error": "In our tests on 74 crystals, 83 quadrupole couplings of various elements lay typically 10% from the measured ones, and within 25% four times in five, though small ones can be far off."}, "notes": ["The gradients are for atoms at rest. Vzz is the tensor's principal value of largest size. A coupling is the size of eQVzz/h, for the isotope's tabulated quadrupole moment Q (Stone, IAEA, INDC(NDS)-0833, 2021). A site's number counts its element's sites in the structure's order.", "Spin–orbit coupling is left out, which can move the gradients at and beside Sb. In our tests it moved some heavy elements' by next to nothing, and Bi's in Bi₂Se₃ by over half."], "caution": "Some of these results are doubtful; see the notes after them.", "values": {"sites": {"Sb1": {"Vzz_1e21_V_per_m2": -5.23, "asymmetry": 0.0, "Vzz_axis": "along c", "isotope": "121Sb", "quadrupole_coupling_size_MHz": 68.7, "highest_NQR_line_MHz": 20.6}, "Sb2": {"Vzz_1e21_V_per_m2": -4.39, "asymmetry": 0.0, "Vzz_axis": "along c", "isotope": "121Sb", "quadrupole_coupling_size_MHz": 57.7, "highest_NQR_line_MHz": 17.3}, "Sb3": {"Vzz_1e21_V_per_m2": -4.14, "asymmetry": 0.0, "Vzz_axis": "along c", "isotope": "121Sb", "quadrupole_coupling_size_MHz": 54.3, "highest_NQR_line_MHz": 16.3}, "Se1": {"Vzz_1e21_V_per_m2": 3.91, "asymmetry": 0.0}, "Se2": {"Vzz_1e21_V_per_m2": -5.08, "asymmetry": 0.0}}}, "structure": {"cell": {"a": 4.173, "c": 17.314}, "sites": [["Sb", "2c", 0, 0, 0.3368], ["Sb", "2d", "1/3", "2/3", 0.1031], ["Sb", "2d", "1/3", "2/3", 0.4276], ["Se", "1a", 0, 0, 0], ["Se", "2d", "1/3", "2/3", 0.8112]], "relaxed_in": "r²SCAN+rVV10", "starting_structure": "a calculated one, made by putting other elements into a structure from the Materials Project or the Crystallography Open Database and relaxing it with the learned potential PET-OMat"}, "ground_state": {"method": "r²SCAN+rVV10", "program": "dft", "energy_above_hull_meV_per_atom": 20, "magnetic_order": "none"}, "notes_on_the_results": {"notes": ["By Löwdin's projections, Sb1's p orbital along the axis of Vzz holds 1.11 electrons, and the two across it 1.00 each on average; Sb2's p orbital along the axis of Vzz holds 0.87 electrons, and the two across it 0.83 each on average; Sb3's p orbital along the axis of Vzz holds 1.11 electrons, and the two across it 1.04 each on average. These counts move charge from anions to cations, so they compare only between sites with like neighbours, and to about 0.03 electron. In our tests an imbalance of under 0.2 electron followed the gradient poorly.", "At Se1 and Se2, a coarser mesh of k-points may change the gradient by up to a quarter, or by 0.04 × 10²¹ V/m² where it is small.", "The remaining notes are on the crystal's structure and ground state.", "The ground state's bands, in r²SCAN+rVV10, touch or overlap only slightly, and that functional can close a real gap."]}, "run_times": {"this_property": ["r²SCAN+rVV10 single point with electric field gradients, 2 runs (9 atoms): 12 s (900 k-points) and 15 s (1,800 k-points) on 16 vCPUs (AMD EPYC).", "r²SCAN+rVV10 single point (9 atoms, 441 k-points): 17 s on 16 vCPUs (AMD EPYC).", "Together these used 12 vCPU-minutes."]}}